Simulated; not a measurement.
{"formula": "SrCu2Ga", "space_group": "Pmmn", "property": "Bader charges", "method": {"name": "r²SCAN, with Bader's analysis of the density", "program": "our DFT code", "known_error": "In our tests on over 100 crystals, our DFT code's and VASP's mean charges of an element differed by 0.01 e in the median, and by about 0.3 e at most, in perchlorates, where our DFT code's match a calculation with all the electrons."}, "notes": ["A Bader charge is not an oxidation state: in a salt it's usually smaller, and in an alloy it also counts how the atoms share the space.", "Our own script averages the atoms' charges, and gives any maximum of the density on a bond between two like atoms of a non-metal or metalloid to those atoms.", "Electrons between the atoms, as in an electride, count as an atom's unless the density has a maximum there."], "structure": {"origin_choice": 2, "cell": {"a": 4.243, "b": 6.664, "c": 5.828}, "sites": [["Sr", "2a", 0.25, 0.25, 0.1137], ["Cu", "4e", 0.25, 0.0599, 0.5927], ["Ga", "2b", 0.25, 0.75, 0.3525]], "relaxed_in": "r²SCAN", "starting_structure": "a calculated one from the Alexandria database"}, "values": {"mean_charges_e": {"Sr": 1.35, "Cu": -0.47, "Ga": -0.41}, "mean_basin_volumes_Å3": {"Sr": 21.2, "Cu": 18.9, "Ga": 23.5}}, "ground_state": {"method": "r²SCAN", "program": "our DFT code", "energy_above_hull_meV_per_atom": 16, "magnetic_order": "none"}, "notes_on_the_results": {"notes": ["The remaining notes are on the crystal's structure and ground state.", "The crystal lies 16 meV per atom above another structure of this formula, a measured one (COD 1524375) in space group R-3m."]}, "run_times": {"this_property": ["Our DFT code, r²SCAN single point with Bader charges (8 atoms, 540 k-points): 27 s on 4 vCPUs (AMD EPYC)."]}}